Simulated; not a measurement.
{"formula": "ScIr2", "space_group": "Fd-3m", "property": "relaxed structure and ground state", "method": {"name": "r²SCAN+D4", "program": "dft", "in_general": "The crystal is relaxed with density functional theory in a plane-wave PAW code, using r²SCAN+D4, with spin. That is r²SCAN, a meta-GGA functional, with the D4 correction for dispersion forces. DFT starts from a learned potential's guess (PET-MAD or PET-OMat) where that lies near the starting structure, and from the starting structure too where the guess goes far. A few collinear magnetic orders are tried wherever a moment survives, and the relaxation keeps the starting symmetry unless such an order lowers it. All this is at 0 K, for perfectly ordered crystals, without zero-point energy, spin–orbit coupling or a Hubbard U. D4 adds an attraction between pairs of atoms, whose strength goes by their elements, their numbers of neighbours and their estimated charges, and a term for triples. For many elements the pairs' strength can change abruptly with the number of neighbours, which put steps of up to 40 meV per atom in the energies of their measured crystals as we scaled the cells. Such steps turned up with Be, Na, Mg, K, Ca, Cr, Mn, Fe, Co, Ni, Rb, Sr, Tc, Ru, Pd, In, Sn, Cs, Ba, Eu, Re, Os, Tl and Pb, though seldom with some of them. Smaller ones, of up to about 7 meV per atom, also turned up with some of the other elements, most often Mo and W."}, "structure": {"origin_choice": 2, "cell": {"a": 7.339}, "sites": [["Sc", "8a", 0.125, 0.125, 0.125], ["Ir", "16d", 0.5, 0.5, 0.5]], "relaxed_in": "r²SCAN+D4", "starting_structure": "a measured one from the Crystallography Open Database", "before_relaxation": {"space_group": "Fd-3m", "origin_choice": 2, "cell": {"a": 7.348}, "sites": [["Sc", "8a", 0.125, 0.125, 0.125], ["Ir", "16d", 0.5, 0.5, 0.5]]}}, "values": {"volume_Å3_per_atom": 16.47, "density_g_per_cm3": 14.43, "formation_energy_eV_per_atom": -0.807, "band_gap_eV": 0.0, "magnetic_order": "none"}, "measured": ["Measured at an unlisted temperature: a = 7.348 Å (Compton and Matthias, Acta Crystallographica 12, 651, 1959; COD 2310175). The relaxed volume is 0.4% smaller."], "notes_on_the_results": {"notes": ["Relaxed ScIr₂: space group Fd-3m, 6 atoms in the primitive cell, 16.47 Å³ per atom, 14.43 g/cm³", "Neighbours: Sc has 12 Ir at 3.04 Å and 4 Sc at 3.18 Å. Ir has 6 Ir at 2.59 Å and 6 Sc at 3.04 Å [icosahedron].", "Formation energy: −0.807 eV per atom, from hcp Sc (space group P6_3/mmc, ferromagnetic in r²SCAN+D4, unlike the real metal; the moments lower it by about 40 meV per atom) and fcc Ir (space group Fm-3m).", "Magnetism: no moments. No lower state came from starting with parallel spins.", "Band gap (r²SCAN+D4): none, so it is a metal. The density of states at the Fermi level, averaged over about 0.1 eV, is 0.60 per eV per atom."]}, "run_times": {"this_calculation": ["r²SCAN+D4 single point, 5 runs (6 atoms): from 4 s (7×7×7 k-mesh, light settings) to 6 s (1,024 k-points) on 4 vCPUs (Intel Xeon), summing to 27 s.", "r²SCAN+D4 relaxation (6 atoms, 7×7×7 k-mesh, 5 steps): 7 s on 4 vCPUs (Intel Xeon).", "r²SCAN+D4 single point with band energies (6 atoms, 432 k-points, bands at 96 k-points): 7 s on 4 vCPUs (Intel Xeon).", "Together these used 2.7 vCPU-minutes."]}}